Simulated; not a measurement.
{"material": "amorphous Si₇₀Sc₂₂Al₈ oxide", "family": "silicate, aluminate and oxynitride glasses", "design": {"Al": 8, "Mg": 0, "Sr": 0, "La": 0, "Y": 0, "Sc": 22, "Ta": 0, "Ti": 0, "nitrogen": 0}, "nominal_atomic_percent": {"Si": 24.56, "Sc": 7.72, "Al": 2.81, "O": 64.91}, "method": "A learned potential (a NEP fitted to r²SCAN) cooled 16 melts of about 399 atoms from 3944 K at 7 K/ps in LAMMPS. Anions were kept from pairing in the melts, and any percentage of N in the name is of the anions. The densities and neighbours are the potential's, at 300 K, over the 16 that stayed amorphous. The mean coordination counts the anions around a cation, which lie within 2.4 Å of Al, 2.75 Å of Sc and 2.1 Å of Si. The neighbours are counted in the same way. The rest are means over small cells, which the potential quenched faster. r²SCAN in the DFT code relaxed the atoms without spin, in a cell whose volume the potential had set, and HSE06 was run on the result. A gap lies between a cell's highest filled and lowest empty levels at Γ, so tail and defect states count. The formation energy is from the elements' crystals and O₂ and N₂ molecules, with no correction. The quench is many orders of magnitude faster than any real melt's, and the glass has no hydrogen or pores, so a deposited film may be denser or lighter. This composition may crystallise or unmix when it is really melted.", "check_against_measurements": {"summary": "This method's density was compared with 56 measurements on bulk silicate, aluminate and oxynitride glasses, of which 23 were new after the potential's last refit. It was 4% low on average and 11% low at worst, in the only glass with Ta, and a change between two glasses was off by 3.7% (root mean square). Only one glass had Ti, and every one with nitrogen also had Mg, Sr, Sc, Y or La. The number density is the same quantity over the known mean mass, so it has the same errors. No deposited film was compared, and nor was any gap, formation energy or coordination number.", "properties": {"density": {"bar": "met", "least_change_taken_as_resolved": "8%"}, "number density": {"bar": "met", "least_change_taken_as_resolved": "8%"}}}, "density_g_per_cm3": {"mean": 2.498, "standard_error": 0.012}, "atoms_per_nm3": {"mean": 69.925, "standard_error": 0.332}, "mean_coordination": {"mean": 4.31, "standard_error": 0.006}, "formation_energy_ev_per_atom": {"mean": -3.068, "standard_error": 0.006}, "r2scan_gap_ev": {"mean": 4.492, "standard_error": 0.118}, "hse06_gap_ev": {"mean": 5.84, "standard_error": 0.103}, "each_glass_density_g_per_cm3": [2.517, 2.386, 2.502, 2.518, 2.442, 2.507, 2.495, 2.474, 2.587, 2.571, 2.485, 2.512, 2.542, 2.471, 2.466, 2.489], "neighbours": {"Al": {"O": {"number": 4.106, "distance_angstrom": 1.78}}, "Sc": {"O": {"number": 5.365, "distance_angstrom": 2.145}}, "Si": {"O": {"number": 4.001, "distance_angstrom": 1.628}}}, "small_cells": {"asked": 6, "relaxed": 6, "with_hse06": 6, "whose_relaxation_ended_early": 0, "with_crystalline_order": 0}, "run_times": ["a learned potential's quench at 7 K/ps in LAMMPS, 4 melts to a run, 4 runs (399 atoms): 3,560 to 4,091 s each on 4 vCPUs (AMD EPYC).", "a learned potential's quench of 6 small cells in LAMMPS (80 atoms): 179 s on 4 vCPUs (AMD EPYC).", "r²SCAN relaxation, 6 runs (77 to 82 atoms): 65 to 81 s each on 16 vCPUs (Intel Xeon).", "r²SCAN single point, 6 runs (77 to 82 atoms): 7 to 13 s each on 16 vCPUs (Intel Xeon).", "HSE06 single point, 6 runs (77 to 82 atoms): 14 to 32 s each on 16 vCPUs (Intel Xeon)."]}